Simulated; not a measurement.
{"formula": "Ta2Au", "space_group": "P4_2/mnm", "property": "relaxed structure and formation energy", "method": {"name": "r²SCAN", "program": "our DFT code", "known_error": "On alloys and other crystals with few anions or none in our tests, it missed measured formation enthalpies by 0.05 eV per atom and volumes by 1.5% on average. Its competing phases and elements may have used one too. Put on one zero, their energies agreed within 0.13 meV per atom in nine of ten, but about one magnetic run in fifty ended in another state."}, "notes": ["A learned potential took the relaxation's first steps, and DFT finished it. No distortion of lower symmetry was looked for, except any that an order of spins or orbitals brings, so the crystal may be unstable against one.", "The values with spin–orbit coupling rest on a further run, with no atom moved. All the others leave it out. In our tests on six compounds, our DFT code and VASP differed by 0.01 eV per atom on average in the coupling's effect on the formation energy.", "The hull is built from a list of measured and predicted phases of these elements, in the same method. Most of those were relaxed by a learned potential and then loosely by DFT, which in a few left the potential's cell as it was.", "In our tests the cohesive energies of 22 transition metals missed by 0.4 eV per atom on average, and a compound carries its elements' errors in proportion.", "The states at the Fermi level are averaged over about 0.1 eV.", "A label such as Ta1 counts that element's sites, in the structure's order.", "The formation energy is relative to bcc Ta and fcc Au.", "A real form can lie above another if it is made at high pressure or temperature. DFT can also misrank two forms, as r²SCAN puts rutile above anatase, and hcp Co above bcc."], "structure": {"cell": {"a": 10.057, "c": 5.2}, "sites": [["Ta", "4f", 0.3957, 0.3957, 0], ["Ta", "8i", 0.1288, 0.4647, 0], ["Ta", "8j", 0.1828, 0.1828, 0.2499], ["Au", "2a", 0, 0, 0], ["Au", "8i", 0.0639, 0.7326, 0]], "relaxed_in": "r²SCAN", "before_relaxation": {"source": "a calculated one from the Materials Project", "space_group": "P4_2/mnm", "cell": {"a": 10.068, "c": 5.201}, "sites": [["Ta", "4f", 0.3955, 0.3955, 0], ["Ta", "8i", 0.1287, 0.4646, 0], ["Ta", "8j", 0.183, 0.183, 0.2502], ["Au", "2a", 0, 0, 0], ["Au", "8i", 0.0636, 0.7328, 0]]}}, "values": {"formation_energy_eV_per_atom": -0.076, "energy_above_hull_meV_per_atom": 71, "cohesive_energy_eV_per_atom": 6.52, "band_gap_eV": 0.0, "states_at_fermi_level_per_eV_per_atom": 0.79, "unenhanced_sommerfeld_coefficient_mJ_per_K2_per_mol_of_atoms": 1.86, "density_g_per_cm3": 17.64, "volume_Å3_per_atom": 17.53, "magnetic_order": "none", "formation_energy_with_spin_orbit_eV_per_atom": -0.116, "band_gap_with_spin_orbit_eV": 0.0, "states_at_fermi_level_with_spin_orbit_per_eV_per_atom": 0.78, "dimensions_of_bonding": 3, "is_polar": false, "nearest_neighbours_Å": {"Ta–Ta": 2.6, "Au–Au": 2.76}, "neighbours": {"Ta1": "9 Ta at 2.77 to 3.29 Å and 6 Au (2 at 2.99 and 4 at 3.10 Å)", "Ta2": "10 Ta (2 at 2.69 to 2.77 and 8 at 3.17 to 3.22 Å) and 4 Au (2 at 2.77 and 2 at 2.82 Å)", "Ta3": "9 Ta (2 at 2.60 and 7 at 3.17 to 3.29 Å) and 5 Au (2 at 2.90, 1 at 2.91 and 2 at 2.93 Å)", "Au1": "4 Au at 2.76 Å and 8 Ta (4 at 2.91 and 4 at 2.99 Å) [icosahedron]", "Au2": "2 Au at 2.76 and 2.89 Å and 10 Ta at 2.77 to 3.10 Å [icosahedron]"}, "lowest_mixture_of_other_formulas": [{"formula": "Ta3Au2", "space_group": "I4/mmm", "share_of_atoms": 0.769, "formation_energy_eV_per_atom": -0.172, "structure_is_by_analogy": true}, {"formula": "Ta8Au", "space_group": "I4/mmm", "share_of_atoms": 0.231, "formation_energy_eV_per_atom": -0.062, "structure_is_from": "Alexandria"}], "energy_above_that_mixture_meV_per_atom": 71}, "notes_on_the_results": {"notes": ["Another structure of this formula, one from OQMD in space group Fmmm, lies 38 meV per atom below the crystal. That structure has a formation energy of −0.114 eV per atom and 17.6 Å³ per atom, and is listed with 3 atoms in its primitive cell. On its own mesh of k-points, that structure's gap is zero in r²SCAN.", "The relaxed crystal is itself among the listed phases, one from the Materials Project, and the Materials Project or the COD lists a sample in its space group.", "No lower state came from starting with parallel or opposed spins."]}, "run_times": {"relaxation_and_ground_state": ["Our DFT code, r²SCAN single point, 3 runs (30 atoms): from 52 s (72 k-points, light settings) to 81 s (24 k-points, spin-polarised) on 4 vCPUs (Intel Xeon), summing to 3.1 min.", "Our DFT code, r²SCAN single point, 20 runs: from 16 s (30 atoms, 180 k-points) to 2.2 min (30 atoms, 72 k-points, spin-polarised, light settings) on 16 vCPUs, summing to 13 min.", "Our DFT code, r²SCAN relaxation, 2 runs (30 atoms): 23 s (72 k-points, 6 steps) and 37 s (180 k-points, 4 steps) on 16 vCPUs (AMD EPYC).", "Our DFT code, r²SCAN single point with band energies (30 atoms, 80 k-points, bands at 72 k-points): 30 s on 16 vCPUs (AMD EPYC).", "Our DFT code, r²SCAN single point with density of states (30 atoms, 32 k-points, 256-point k-mesh for the density of states): 21 s on 16 vCPUs (AMD EPYC).", "Our DFT code, r²SCAN+SOC single point with density of states (30 atoms, 32 k-points, 256-point k-mesh for the density of states): 74 s on 16 vCPUs (AMD EPYC).", "Together these used 4.4 vCPU-hours."]}}